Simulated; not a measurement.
{"material": "amorphous Sc₀.₉Zn₀.₁O₁.₄₅ on GaN", "family": "amorphous insulators on GaN and silicon carbide", "design": {"channel": "GaN", "host": "Sc", "guest": "Zn", "share": 0.1, "nitrogen": 0}, "what": "one periodic stack of amorphous Sc₀.₉Zn₀.₁O₁.₄₅ and GaN(0001), with two interfaces", "formula": "Ga120Sc42Zn5H18N120O77", "method": "Quenched from the melt with the learned potential PET-MAD, and partly relaxed in r²SCAN with the channel's inner planes held. The barriers use this stack's line-up, HSE06 edges for the channel, and dielectric-dependent PBE0 edges for the vibrating glass. The channel is two mirrored halves, whose backs are capped with hydrogen and face each other across a gap.", "check_against_measurements": {"summary": "Barriers for holes were compared with 18 photoemission values from three groups, mostly of simple oxides on GaN. A change of insulator within one group's values was 0.63 eV off, against 1.03 eV for predicting no change, but among the metal oxides alone it was hardly better than predicting no change. Barriers for electrons failed the same check (1.6 eV off, no better than no change), and oxynitrides, the interface's own dipole and the other properties are unchecked.", "properties": {"barrier for holes": {"bar": "missed, with an error in a change of 0.63 eV, where 0.5 was allowed and predicting no change gives 1.03", "least_change_taken_as_resolved": "0.65 eV"}}, "failed": {"barrier for electrons": "an error in a change of 1.63 eV, against a bar of 0.50 and 1.60 for predicting no change"}}, "known_limit": "Against 12 measured cases on GaN and SiC, ten of this method's conduction edges were within about 0.8 eV, as often high as low. MgO's was about 3 eV too low, and that of an oxide of Al and Ti 1.5 eV too high. So a change in the barrier for electrons between insulators was no better than predicting none.", "caveats": ["By our own rule, a cell is partly crystallised if its cations' strongest Bragg peak is over half a perfect crystal's. Glassy ones have 0.15 to 0.4 of it, and some lie between.", "The hybrid's gaps of these glasses can miss those of real films by about 2 eV either way. Silica's is 9.9 eV against a measured 8.9 (Afanas'ev and Stesmans, 2000), and MgO's barriers on GaN are 2.3 eV for holes and 0.1 for electrons, against a measured 1.2 and 2.8 (Supardan and colleagues, 2019)."], "quench_ps": 13.8, "partly_crystallised": false, "strongest_bragg_peak_of_the_cations": 0.456, "barriers_ev": {"electrons": 1.426, "holes": 1.188}, "r2scan_gap_at_one_k_point_ev": 2.199, "largest_force_left_ev_angstrom": 0.09, "structure_from_learned_potential": {"lattice_angstrom": [[9.567, 5.524, 0.0], [-9.567, 5.524, 0.0], [0.0, 0.0, 46.789]], "sites_fractional": [["Ga", 0.9985, 0.499, 0.6004], ["Ga", 0.1655, 0.8341, 0.5993], ["Ga", 0.9994, 0.0002, 0.6003], ["Ga", 0.1648, 0.3335, 0.6003], ["Ga", 0.3315, 0.6659, 0.5979], ["Ga", 0.3336, 0.1674, 0.6003], ["Ga", 0.5001, 0.5002, 0.5996], ["Ga", 0.6674, 0.8341, 0.5986], ["Ga", 0.4999, 0.0021, 0.5984], ["Ga", 0.6659, 0.3348, 0.5999], ["Ga", 0.833, 0.6684, 0.6005], ["Ga", 0.8336, 0.1688, 0.5997], ["N", 0.1639, 0.6663, 0.5857], ["N", 0.3323, 0.0008, 0.5858], ["N", 0.1664, 0.1672, 0.5866], ["N", 0.3325, 0.4984, 0.5858], ["N", 0.5, 0.8343, 0.5854], ["N", 0.4993, 0.3334, 0.586], ["N", 0.6662, 0.6667, 0.5858], ["N", 0.834, 0.0022, 0.586], ["N", 0.6676, 0.1689, 0.5858], ["N", 0.833, 0.5014, 0.5866], ["N", 0.9989, 0.8342, 0.5861], ["N", 0.9995, 0.3339, 0.586], ["Ga", 0.166, 0.6665, 0.5441], ["Ga", 0.333, 0.0003, 0.5441], ["Ga", 0.1667, 0.1668, 0.5447], ["Ga", 0.3332, 0.4992, 0.5442], ["Ga", 0.5003, 0.8335, 0.5439], ["Ga", 0.4999, 0.3332, 0.5444], ["Ga", 0.6668, 0.6664, 0.5442], ["Ga", 0.8339, 0.0006, 0.5443], ["Ga", 0.6671, 0.1672, 0.5441], ["Ga", 0.8335, 0.5004, 0.5446], ["Ga", 0.9997, 0.8334, 0.5444], ["Ga", 0.0, 0.3336, 0.5443], ["N", 0.0, 0.5, 0.5305], ["N", 0.1667, 0.8333, 0.5305], ["N", 0.0, 0.0, 0.5305], ["N", 0.1667, 0.3333, 0.5305], ["N", 0.3333, 0.6667, 0.5305], ["N", 0.3333, 0.1667, 0.5305], ["N", 0.5, 0.5, 0.5305], ["N", 0.6667, 0.8333, 0.5305], ["N", 0.5, 0.0, 0.5305], ["N", 0.6667, 0.3333, 0.5305], ["N", 0.8333, 0.6667, 0.5305], ["N", 0.8333, 0.1667, 0.5305], ["Ga", 0.0, 0.5, 0.4886], ["Ga", 0.1667, 0.8333, 0.4886], ["Ga", 0.0, 0.0, 0.4886], ["Ga", 0.1667, 0.3333, 0.4886], ["Ga", 0.3333, 0.6667, 0.4886], ["Ga", 0.3333, 0.1667, 0.4886], ["Ga", 0.5, 0.5, 0.4886], ["Ga", 0.6667, 0.8333, 0.4886], ["Ga", 0.5, 0.0, 0.4886], ["Ga", 0.6667, 0.3333, 0.4886], ["Ga", 0.8333, 0.6667, 0.4886], ["Ga", 0.8333, 0.1667, 0.4886], ["N", 0.1667, 0.6667, 0.475], ["N", 0.3333, 1.0, 0.475], ["N", 0.1667, 0.1667, 0.475], ["N", 0.3333, 0.5, 0.475], ["N", 0.5, 0.8333, 0.475], ["N", 0.5, 0.3333, 0.475], ["N", 0.6667, 0.6667, 0.475], ["N", 0.8333, 1.0, 0.475], ["N", 0.6667, 0.1667, 0.475], ["N", 0.8333, 0.5, 0.475], ["N", 0.0, 0.8333, 0.475], ["N", 1.0, 0.3333, 0.475], ["Ga", 0.1667, 0.6667, 0.4331], ["Ga", 0.3333, 1.0, 0.4331], ["Ga", 0.1667, 0.1667, 0.4331], ["Ga", 0.3333, 0.5, 0.4331], ["Ga", 0.5, 0.8333, 0.4331], ["Ga", 0.5, 0.3333, 0.4331], ["Ga", 0.6667, 0.6667, 0.4331], ["Ga", 0.8333, 1.0, 0.4331], ["Ga", 0.6667, 0.1667, 0.4331], ["Ga", 0.8333, 0.5, 0.4331], ["Ga", 0.0, 0.8333, 0.4331], ["Ga", 1.0, 0.3333, 0.4331], ["N", 0.0, 0.5, 0.4195], ["N", 0.1667, 0.8333, 0.4195], ["N", 0.0, 0.0, 0.4195], ["N", 0.1667, 0.3333, 0.4195], ["N", 0.3333, 0.6667, 0.4195], ["N", 0.3333, 0.1667, 0.4195], ["N", 0.5, 0.5, 0.4195], ["N", 0.6667, 0.8333, 0.4195], ["N", 0.5, 0.0, 0.4195], ["N", 0.6667, 0.3333, 0.4195], ["N", 0.8333, 0.6667, 0.4195], ["N", 0.8333, 0.1667, 0.4195], ["Ga", 0.0, 0.5, 0.3776], ["Ga", 0.1667, 0.8333, 0.3776], ["Ga", 0.0, 0.0, 0.3776], ["Ga", 0.1667, 0.3333, 0.3776], ["Ga", 0.3333, 0.6667, 0.3776], ["Ga", 0.3333, 0.1667, 0.3776], ["Ga", 0.5, 0.5, 0.3776], ["Ga", 0.6667, 0.8333, 0.3776], ["Ga", 0.5, 0.0, 0.3776], ["Ga", 0.6667, 0.3333, 0.3776], ["Ga", 0.8333, 0.6667, 0.3776], ["Ga", 0.8333, 0.1667, 0.3776], ["N", 0.1667, 0.6667, 0.3639], ["N", 0.3333, 1.0, 0.3639], ["N", 0.1667, 0.1667, 0.3639], ["N", 0.3333, 0.5, 0.3639], ["N", 0.5, 0.8333, 0.3639], ["N", 0.5, 0.3333, 0.3639], ["N", 0.6667, 0.6667, 0.3639], ["N", 0.8333, 1.0, 0.3639], ["N", 0.6667, 0.1667, 0.3639], ["N", 0.8333, 0.5, 0.3639], ["N", 0.0, 0.8333, 0.3639], ["N", 1.0, 0.3333, 0.3639], ["H", 0.3333, 1.0, 0.3421], ["H", 0.1667, 0.1667, 0.3421], ["H", 0.3333, 0.5, 0.3421], ["H", 0.5, 0.8333, 0.3421], ["H", 0.6667, 0.6667, 0.3421], ["H", 0.6667, 0.1667, 0.3421], ["H", 0.8333, 0.5, 0.3421], ["H", 0.0, 0.8333, 0.3421], ["H", 1.0, 0.3333, 0.3421], ["Ga", 0.0029, 0.4972, 0.9997], ["Ga", 0.1677, 0.8339, 0.9994], ["Ga", 0.0038, 0.9997, 0.9995], ["Ga", 0.1717, 0.3315, 0.9992], ["Ga", 0.3335, 0.6652, 0.0011], ["Ga", 0.3388, 0.1671, 0.001], ["Ga", 0.505, 0.4991, 0.9988], ["Ga", 0.6704, 0.8327, 0.0009], ["Ga", 0.503, 0.9986, 0.9992], ["Ga", 0.6714, 0.3334, 0.9995], ["Ga", 0.8377, 0.6672, 0.9984], ["Ga", 0.8367, 0.1648, 0.9996], ["N", 0.1672, 0.6664, 0.0133], ["N", 0.3374, 0.9986, 0.0137], ["N", 0.1701, 0.1646, 0.0136], ["N", 0.3394, 0.5007, 0.0135], ["N", 0.5025, 0.8327, 0.0134], ["N", 0.5054, 0.3347, 0.0132], ["N", 0.6704, 0.6661, 0.0133], ["N", 0.8368, 0.9992, 0.0133], ["N", 0.6691, 0.1662, 0.0132], ["N", 0.8366, 0.5003, 0.0128], ["N", 0.0011, 0.8321, 0.0135], ["N", 0.0029, 0.3302, 0.0136], ["Ga", 0.1664, 0.6668, 0.0553], ["Ga", 0.334, 0.9995, 0.0553], ["Ga", 0.1669, 0.1665, 0.0553], ["Ga", 0.3343, 0.4998, 0.0552], ["Ga", 0.5004, 0.8336, 0.0554], ["Ga", 0.5011, 0.3341, 0.0553], ["Ga", 0.6673, 0.6663, 0.0551], ["Ga", 0.8343, 0.0002, 0.0553], ["Ga", 0.667, 0.1666, 0.0551], ["Ga", 0.8339, 0.5004, 0.055], ["Ga", 0.0, 0.833, 0.0551], ["Ga", 0.0005, 0.3328, 0.0552], ["N", 0.0, 0.5, 0.0692], ["N", 0.1667, 0.8333, 0.0692], ["N", 0.0, 0.0, 0.0692], ["N", 0.1667, 0.3333, 0.0692], ["N", 0.3333, 0.6667, 0.0692], ["N", 0.3333, 0.1667, 0.0692], ["N", 0.5, 0.5, 0.0692], ["N", 0.6667, 0.8333, 0.0692], ["N", 0.5, 0.0, 0.0692], ["N", 0.6667, 0.3333, 0.0692], ["N", 0.8333, 0.6667, 0.0692], ["N", 0.8333, 0.1667, 0.0692], ["Ga", 0.0, 0.5, 0.111], ["Ga", 0.1667, 0.8333, 0.111], ["Ga", 0.0, 0.0, 0.111], ["Ga", 0.1667, 0.3333, 0.111], ["Ga", 0.3333, 0.6667, 0.111], ["Ga", 0.3333, 0.1667, 0.111], ["Ga", 0.5, 0.5, 0.111], ["Ga", 0.6667, 0.8333, 0.111], ["Ga", 0.5, 0.0, 0.111], ["Ga", 0.6667, 0.3333, 0.111], ["Ga", 0.8333, 0.6667, 0.111], ["Ga", 0.8333, 0.1667, 0.111], ["N", 0.1667, 0.6667, 0.1247], ["N", 0.3333, 1.0, 0.1247], ["N", 0.1667, 0.1667, 0.1247], ["N", 0.3333, 0.5, 0.1247], ["N", 0.5, 0.8333, 0.1247], ["N", 0.5, 0.3333, 0.1247], ["N", 0.6667, 0.6667, 0.1247], ["N", 0.8333, 1.0, 0.1247], ["N", 0.6667, 0.1667, 0.1247], ["N", 0.8333, 0.5, 0.1247], ["N", 0.0, 0.8333, 0.1247], ["N", 1.0, 0.3333, 0.1247], ["Ga", 0.1667, 0.6667, 0.1665], ["Ga", 0.3333, 1.0, 0.1665], ["Ga", 0.1667, 0.1667, 0.1665], ["Ga", 0.3333, 0.5, 0.1665], ["Ga", 0.5, 0.8333, 0.1665], ["Ga", 0.5, 0.3333, 0.1665], ["Ga", 0.6667, 0.6667, 0.1665], ["Ga", 0.8333, 1.0, 0.1665], ["Ga", 0.6667, 0.1667, 0.1665], ["Ga", 0.8333, 0.5, 0.1665], ["Ga", 0.0, 0.8333, 0.1665], ["Ga", 1.0, 0.3333, 0.1665], ["N", 0.0, 0.5, 0.1802], ["N", 0.1667, 0.8333, 0.1802], ["N", 0.0, 0.0, 0.1802], ["N", 0.1667, 0.3333, 0.1802], ["N", 0.3333, 0.6667, 0.1802], ["N", 0.3333, 0.1667, 0.1802], ["N", 0.5, 0.5, 0.1802], ["N", 0.6667, 0.8333, 0.1802], ["N", 0.5, 0.0, 0.1802], ["N", 0.6667, 0.3333, 0.1802], ["N", 0.8333, 0.6667, 0.1802], ["N", 0.8333, 0.1667, 0.1802], ["Ga", 0.0, 0.5, 0.222], ["Ga", 0.1667, 0.8333, 0.222], ["Ga", 0.0, 0.0, 0.222], ["Ga", 0.1667, 0.3333, 0.222], ["Ga", 0.3333, 0.6667, 0.222], ["Ga", 0.3333, 0.1667, 0.222], ["Ga", 0.5, 0.5, 0.222], ["Ga", 0.6667, 0.8333, 0.222], ["Ga", 0.5, 0.0, 0.222], ["Ga", 0.6667, 0.3333, 0.222], ["Ga", 0.8333, 0.6667, 0.222], ["Ga", 0.8333, 0.1667, 0.222], ["N", 0.1667, 0.6667, 0.2357], ["N", 0.3333, 1.0, 0.2357], ["N", 0.1667, 0.1667, 0.2357], ["N", 0.3333, 0.5, 0.2357], ["N", 0.5, 0.8333, 0.2357], ["N", 0.5, 0.3333, 0.2357], ["N", 0.6667, 0.6667, 0.2357], ["N", 0.8333, 1.0, 0.2357], ["N", 0.6667, 0.1667, 0.2357], ["N", 0.8333, 0.5, 0.2357], ["N", 0.0, 0.8333, 0.2357], ["N", 1.0, 0.3333, 0.2357], ["H", 0.3333, 1.0, 0.2575], ["H", 0.1667, 0.1667, 0.2575], ["H", 0.3333, 0.5, 0.2575], ["H", 0.5, 0.8333, 0.2575], ["H", 0.6667, 0.6667, 0.2575], ["H", 0.6667, 0.1667, 0.2575], ["H", 0.8333, 0.5, 0.2575], ["H", 0.0, 0.8333, 0.2575], ["H", 1.0, 0.3333, 0.2575], ["O", 0.7898, 0.5373, 0.7647], ["O", 0.8297, 0.6763, 0.6399], ["Sc", 0.4915, 0.8497, 0.8259], ["O", 0.8156, 0.1063, 0.8046], ["O", 0.8132, 0.8364, 0.687], ["Sc", 0.3447, 0.685, 0.7178], ["Sc", 0.5006, 0.3323, 0.6677], ["O", 0.0045, 0.347, 0.9113], ["O", 0.1652, 0.9986, 0.6835], ["O", 0.4905, 0.6738, 0.6831], ["Sc", 0.6866, 0.5061, 0.9355], ["O", 0.5013, 0.149, 0.686], ["O", 0.021, 0.6667, 0.8628], ["O", 0.5346, 0.3237, 0.9078], ["Sc", 0.7727, 0.3941, 0.733], ["Sc", 0.6663, 0.2695, 0.8795], ["Sc", 0.551, 0.5805, 0.8346], ["Sc", 0.7858, 0.4726, 0.8046], ["O", 0.8172, 0.1506, 0.9598], ["O", 0.9947, 0.1685, 0.6838], ["O", 0.1622, 0.3358, 0.64], ["O", 0.3297, 0.6638, 0.9607], ["O", 0.6428, 0.2757, 0.8035], ["O", 0.3552, 0.1646, 0.9613], ["O", 0.502, 0.4998, 0.6395], ["O", 0.1918, 0.6421, 0.909], ["Sc", 0.0002, 0.3423, 0.6698], ["O", 0.1169, 0.3642, 0.7998], ["Sc", 0.0142, 0.4877, 0.8834], ["O", 0.6153, 0.2075, 0.7421], ["Zn", 0.8328, 0.506, 0.6659], ["O", 0.3223, 0.7115, 0.8027], ["Sc", 0.6634, 0.6593, 0.6653], ["O", 0.088, 0.7122, 0.7737], ["Sc", 0.327, 0.9973, 0.6647], ["O", 0.994, 0.9996, 0.6401], ["Zn", 0.6716, 0.803, 0.889], ["O", 0.6779, 0.3351, 0.9585], ["O", 0.3337, 0.3361, 0.6831], ["Sc", 0.6706, 0.1778, 0.6628], ["O", 0.8353, 0.962, 0.9053], ["Sc", 0.3726, 0.353, 0.8985], ["O", 0.3571, 0.5184, 0.9115], ["Sc", 0.9526, 0.2768, 0.8279], ["Sc", 0.1563, 0.6659, 0.663], ["Sc", 0.1876, 0.0302, 0.9407], ["O", 0.1754, 0.53, 0.8557], ["Zn", 0.9249, 0.7427, 0.7697], ["O", 0.379, 0.8705, 0.7393], ["O", 0.6649, 0.498, 0.686], ["O", 0.5164, 0.7039, 0.7389], ["Sc", 0.7007, 0.1536, 0.7768], ["O", 0.7223, 0.5567, 0.8382], ["O", 0.6686, 0.8372, 0.6383], ["Sc", 0.4454, 0.1359, 0.8164], ["Sc", 0.2876, 0.8447, 0.7777], ["O", 0.1635, 0.8341, 0.6391], ["O", 0.66, 0.3296, 0.6395], ["O", 0.9344, 0.8776, 0.804], ["O", 0.5016, 0.0045, 0.6381], ["Sc", 0.2553, 0.3342, 0.8232], ["O", 0.1937, 0.3433, 0.9611], ["O", 0.9755, 0.4939, 0.8126], ["O", 0.8303, 0.6682, 0.9584], ["O", 0.3267, 0.9912, 0.9137], ["Sc", 0.1659, 0.4708, 0.9386], ["Sc", 0.7919, 0.92, 0.7879], ["Sc", 0.1506, 0.6731, 0.8323], ["Sc", 0.1647, 0.1674, 0.6667], ["O", 0.6901, 0.0012, 0.7482], ["O", 0.6691, 0.1589, 0.9123], ["O", 0.5993, 0.7744, 0.8017], ["O", 0.8314, 0.172, 0.64], ["O", 0.1719, 0.8542, 0.9602], ["O", 0.4969, 0.9981, 0.7975], ["Sc", 0.4898, 0.6589, 0.9419], ["Sc", 0.8486, 0.3194, 0.9384], ["O", 0.0601, 0.1831, 0.846], ["O", 0.5332, 0.5152, 0.9586], ["O", 0.1984, 0.1746, 0.9075], ["O", 0.3978, 0.4163, 0.8572], ["O", 0.0096, 0.9929, 0.9595], ["Zn", 0.2735, 0.7937, 0.9377], ["Sc", 0.2915, 0.959, 0.8725], ["O", 0.3387, 0.8252, 0.6832], ["O", 0.8254, 0.3376, 0.6891], ["O", 0.8288, 0.8379, 0.7524], ["O", 0.5213, 0.8092, 0.9119], ["Sc", 0.7045, 0.8497, 0.7252], ["O", 0.5146, 0.9998, 0.9588], ["Sc", 0.9936, 0.8309, 0.668], ["O", 0.1827, 0.5199, 0.6864], ["Sc", 0.3315, 0.4967, 0.663], ["O", 0.3305, 0.6651, 0.6372], ["O", 0.7125, 0.6574, 0.9028], ["O", 0.0003, 0.6688, 0.684], ["Sc", 0.503, 0.1569, 0.9371], ["O", 0.541, 0.7336, 0.8568], ["O", 0.003, 0.4746, 0.9606], ["Sc", 0.5451, 0.0302, 0.7212], ["Sc", 0.8337, 0.6239, 0.875], ["Zn", 0.8432, 0.8408, 0.9433], ["O", 0.6533, 0.993, 0.6867], ["O", 0.4752, 0.1286, 0.8579], ["Sc", 0.835, 0.007, 0.6637], ["O", 0.0999, 0.9648, 0.8676], ["O", 1.0, 0.494, 0.64], ["O", 0.2356, 0.916, 0.8187], ["O", 0.8821, 0.3447, 0.7588], ["Sc", 0.4227, 0.6287, 0.7764], ["Sc", 0.6695, 0.9915, 0.9351], ["Sc", 0.0684, 0.4872, 0.7749], ["O", 0.8445, 0.3161, 0.8587], ["Sc", 0.0269, 0.0883, 0.885], ["O", 0.6695, 0.8318, 0.9599], ["Sc", 0.346, 0.6609, 0.8829], ["Sc", 0.4977, 0.8326, 0.6588], ["O", 0.246, 0.5705, 0.7514], ["Sc", 0.1076, 0.9964, 0.8251], ["O", 0.4268, 0.4869, 0.8016], ["O", 0.3426, 0.8163, 0.8577], ["O", 0.2819, 0.1757, 0.8115], ["O", 0.8174, 0.4687, 0.9013], ["O", 0.3347, 0.1652, 0.64]]}, "structure_after_r2scan": {"lattice_angstrom": [[9.567, 5.524, 0.0], [-9.567, 5.524, 0.0], [0.0, 0.0, 46.789]], "sites_fractional": [["Ga", 0.9973, 0.4981, 0.6004], ["Ga", 0.1642, 0.8333, 0.5995], ["Ga", 0.9986, 0.9996, 0.6004], ["Ga", 0.164, 0.3331, 0.6006], ["Ga", 0.3306, 0.6653, 0.5982], ["Ga", 0.3325, 0.167, 0.6005], ["Ga", 0.4993, 0.4996, 0.6], ["Ga", 0.6662, 0.8333, 0.599], ["Ga", 0.4989, 0.0012, 0.5988], ["Ga", 0.6648, 0.3342, 0.6001], ["Ga", 0.8317, 0.6676, 0.6008], ["Ga", 0.8325, 0.1682, 0.5999], ["N", 0.1632, 0.6658, 0.586], ["N", 0.3314, 0.0002, 0.5861], ["N", 0.1655, 0.1668, 0.5869], ["N", 0.3319, 0.4981, 0.5862], ["N", 0.499, 0.8337, 0.5857], ["N", 0.4983, 0.333, 0.5863], ["N", 0.6653, 0.6661, 0.5861], ["N", 0.833, 0.0016, 0.5863], ["N", 0.6665, 0.1682, 0.5861], ["N", 0.832, 0.5009, 0.5868], ["N", 0.9978, 0.8335, 0.5863], ["N", 0.9987, 0.3331, 0.5862], ["Ga", 0.1658, 0.6665, 0.5443], ["Ga", 0.3329, 0.0002, 0.5443], ["Ga", 0.1666, 0.1668, 0.5448], ["Ga", 0.3332, 0.4992, 0.5444], ["Ga", 0.5001, 0.8336, 0.544], ["Ga", 0.4998, 0.3332, 0.5445], ["Ga", 0.6666, 0.6663, 0.5444], ["Ga", 0.8337, 0.0006, 0.5444], ["Ga", 0.667, 0.1672, 0.5443], ["Ga", 0.8333, 0.5004, 0.5447], ["Ga", 0.9994, 0.8333, 0.5445], ["Ga", 0.0001, 0.3334, 0.5444], ["N", 0.0, 0.5, 0.5305], ["N", 0.1667, 0.8333, 0.5305], ["N", 0.0, 0.0, 0.5305], ["N", 0.1667, 0.3333, 0.5305], ["N", 0.3333, 0.6667, 0.5305], ["N", 0.3333, 0.1667, 0.5305], ["N", 0.5, 0.5, 0.5305], ["N", 0.6667, 0.8333, 0.5305], ["N", 0.5, 0.0, 0.5305], ["N", 0.6667, 0.3333, 0.5305], ["N", 0.8333, 0.6667, 0.5305], ["N", 0.8333, 0.1667, 0.5305], ["Ga", 0.0, 0.5, 0.4886], ["Ga", 0.1667, 0.8333, 0.4886], ["Ga", 0.0, 0.0, 0.4886], ["Ga", 0.1667, 0.3333, 0.4886], ["Ga", 0.3333, 0.6667, 0.4886], ["Ga", 0.3333, 0.1667, 0.4886], ["Ga", 0.5, 0.5, 0.4886], ["Ga", 0.6667, 0.8333, 0.4886], ["Ga", 0.5, 0.0, 0.4886], ["Ga", 0.6667, 0.3333, 0.4886], ["Ga", 0.8333, 0.6667, 0.4886], ["Ga", 0.8333, 0.1667, 0.4886], ["N", 0.1667, 0.6667, 0.475], ["N", 0.3333, 1.0, 0.475], ["N", 0.1667, 0.1667, 0.475], ["N", 0.3333, 0.5, 0.475], ["N", 0.5, 0.8333, 0.475], ["N", 0.5, 0.3333, 0.475], ["N", 0.6667, 0.6667, 0.475], ["N", 0.8333, 1.0, 0.475], ["N", 0.6667, 0.1667, 0.475], ["N", 0.8333, 0.5, 0.475], ["N", 0.0, 0.8333, 0.475], ["N", 1.0, 0.3333, 0.475], ["Ga", 0.1667, 0.6667, 0.4331], ["Ga", 0.3333, 1.0, 0.4331], ["Ga", 0.1667, 0.1667, 0.4331], ["Ga", 0.3333, 0.5, 0.4331], ["Ga", 0.5, 0.8333, 0.4331], ["Ga", 0.5, 0.3333, 0.4331], ["Ga", 0.6667, 0.6667, 0.4331], ["Ga", 0.8333, 1.0, 0.4331], ["Ga", 0.6667, 0.1667, 0.4331], ["Ga", 0.8333, 0.5, 0.4331], ["Ga", 0.0, 0.8333, 0.4331], ["Ga", 1.0, 0.3333, 0.4331], ["N", 0.0, 0.5, 0.4195], ["N", 0.1667, 0.8333, 0.4195], ["N", 0.0, 0.0, 0.4195], ["N", 0.1667, 0.3333, 0.4195], ["N", 0.3333, 0.6667, 0.4195], ["N", 0.3333, 0.1667, 0.4195], ["N", 0.5, 0.5, 0.4195], ["N", 0.6667, 0.8333, 0.4195], ["N", 0.5, 0.0, 0.4195], ["N", 0.6667, 0.3333, 0.4195], ["N", 0.8333, 0.6667, 0.4195], ["N", 0.8333, 0.1667, 0.4195], ["Ga", 0.0, 0.5, 0.3776], ["Ga", 0.1667, 0.8333, 0.3776], ["Ga", 0.0, 0.0, 0.3776], ["Ga", 0.1667, 0.3333, 0.3776], ["Ga", 0.3333, 0.6667, 0.3776], ["Ga", 0.3333, 0.1667, 0.3776], ["Ga", 0.5, 0.5, 0.3776], ["Ga", 0.6667, 0.8333, 0.3776], ["Ga", 0.5, 0.0, 0.3776], ["Ga", 0.6667, 0.3333, 0.3776], ["Ga", 0.8333, 0.6667, 0.3776], ["Ga", 0.8333, 0.1667, 0.3776], ["N", 0.1667, 0.6667, 0.3639], ["N", 0.3333, 1.0, 0.3639], ["N", 0.1667, 0.1667, 0.3639], ["N", 0.3333, 0.5, 0.3639], ["N", 0.5, 0.8333, 0.3639], ["N", 0.5, 0.3333, 0.3639], ["N", 0.6667, 0.6667, 0.3639], ["N", 0.8333, 1.0, 0.3639], ["N", 0.6667, 0.1667, 0.3639], ["N", 0.8333, 0.5, 0.3639], ["N", 0.0, 0.8333, 0.3639], ["N", 1.0, 0.3333, 0.3639], ["H", 0.3333, 1.0, 0.3421], ["H", 0.1667, 0.1667, 0.3421], ["H", 0.3333, 0.5, 0.3421], ["H", 0.5, 0.8333, 0.3421], ["H", 0.6667, 0.6667, 0.3421], ["H", 0.6667, 0.1667, 0.3421], ["H", 0.8333, 0.5, 0.3421], ["H", 0.0, 0.8333, 0.3421], ["H", 1.0, 0.3333, 0.3421], ["Ga", 0.0013, 0.4983, 0.0001], ["Ga", 0.1667, 0.836, 0.9992], ["Ga", 0.0008, 0.9992, 0.9989], ["Ga", 0.1695, 0.3331, 0.9995], ["Ga", 0.3323, 0.6666, 0.0012], ["Ga", 0.3366, 0.168, 0.0009], ["Ga", 0.5033, 0.5014, 0.9989], ["Ga", 0.669, 0.8344, 0.0005], ["Ga", 0.5012, 0.0003, 0.9988], ["Ga", 0.6693, 0.3347, 0.9996], ["Ga", 0.8361, 0.6675, 0.9991], ["Ga", 0.835, 0.1666, 0.9996], ["N", 0.1662, 0.6682, 0.0133], ["N", 0.3364, 0.0003, 0.0137], ["N", 0.1676, 0.1647, 0.0133], ["N", 0.338, 0.502, 0.0137], ["N", 0.5017, 0.8348, 0.0133], ["N", 0.5035, 0.3362, 0.0132], ["N", 0.6692, 0.6679, 0.0134], ["N", 0.8355, 0.0007, 0.0132], ["N", 0.6673, 0.1674, 0.0131], ["N", 0.8348, 0.5005, 0.0132], ["N", 0.0001, 0.8333, 0.0135], ["N", 0.001, 0.3314, 0.0139], ["Ga", 0.1663, 0.6671, 0.0552], ["Ga", 0.3339, 0.9997, 0.0552], ["Ga", 0.1664, 0.1663, 0.0551], ["Ga", 0.3342, 0.5, 0.0552], ["Ga", 0.5004, 0.834, 0.0553], ["Ga", 0.5007, 0.3342, 0.0552], ["Ga", 0.667, 0.6666, 0.0551], ["Ga", 0.8342, 0.0005, 0.0552], ["Ga", 0.6666, 0.1667, 0.055], ["Ga", 0.8336, 0.5003, 0.0551], ["Ga", 0.9999, 0.8333, 0.0551], ["Ga", 0.0002, 0.3329, 0.0553], ["N", 0.0, 0.5, 0.0692], ["N", 0.1667, 0.8333, 0.0692], ["N", 0.0, 0.0, 0.0692], ["N", 0.1667, 0.3333, 0.0692], ["N", 0.3333, 0.6667, 0.0692], ["N", 0.3333, 0.1667, 0.0692], ["N", 0.5, 0.5, 0.0692], ["N", 0.6667, 0.8333, 0.0692], ["N", 0.5, 0.0, 0.0692], ["N", 0.6667, 0.3333, 0.0692], ["N", 0.8333, 0.6667, 0.0692], ["N", 0.8333, 0.1667, 0.0692], ["Ga", 0.0, 0.5, 0.111], ["Ga", 0.1667, 0.8333, 0.111], ["Ga", 0.0, 0.0, 0.111], ["Ga", 0.1667, 0.3333, 0.111], ["Ga", 0.3333, 0.6667, 0.111], ["Ga", 0.3333, 0.1667, 0.111], ["Ga", 0.5, 0.5, 0.111], ["Ga", 0.6667, 0.8333, 0.111], ["Ga", 0.5, 0.0, 0.111], ["Ga", 0.6667, 0.3333, 0.111], ["Ga", 0.8333, 0.6667, 0.111], ["Ga", 0.8333, 0.1667, 0.111], ["N", 0.1667, 0.6667, 0.1247], ["N", 0.3333, 1.0, 0.1247], ["N", 0.1667, 0.1667, 0.1247], ["N", 0.3333, 0.5, 0.1247], ["N", 0.5, 0.8333, 0.1247], ["N", 0.5, 0.3333, 0.1247], ["N", 0.6667, 0.6667, 0.1247], ["N", 0.8333, 1.0, 0.1247], ["N", 0.6667, 0.1667, 0.1247], ["N", 0.8333, 0.5, 0.1247], ["N", 0.0, 0.8333, 0.1247], ["N", 1.0, 0.3333, 0.1247], ["Ga", 0.1667, 0.6667, 0.1665], ["Ga", 0.3333, 1.0, 0.1665], ["Ga", 0.1667, 0.1667, 0.1665], ["Ga", 0.3333, 0.5, 0.1665], ["Ga", 0.5, 0.8333, 0.1665], ["Ga", 0.5, 0.3333, 0.1665], ["Ga", 0.6667, 0.6667, 0.1665], ["Ga", 0.8333, 1.0, 0.1665], ["Ga", 0.6667, 0.1667, 0.1665], ["Ga", 0.8333, 0.5, 0.1665], ["Ga", 0.0, 0.8333, 0.1665], ["Ga", 1.0, 0.3333, 0.1665], ["N", 0.0, 0.5, 0.1802], ["N", 0.1667, 0.8333, 0.1802], ["N", 0.0, 0.0, 0.1802], ["N", 0.1667, 0.3333, 0.1802], ["N", 0.3333, 0.6667, 0.1802], ["N", 0.3333, 0.1667, 0.1802], ["N", 0.5, 0.5, 0.1802], ["N", 0.6667, 0.8333, 0.1802], ["N", 0.5, 0.0, 0.1802], ["N", 0.6667, 0.3333, 0.1802], ["N", 0.8333, 0.6667, 0.1802], ["N", 0.8333, 0.1667, 0.1802], ["Ga", 0.0, 0.5, 0.222], ["Ga", 0.1667, 0.8333, 0.222], ["Ga", 0.0, 0.0, 0.222], ["Ga", 0.1667, 0.3333, 0.222], ["Ga", 0.3333, 0.6667, 0.222], ["Ga", 0.3333, 0.1667, 0.222], ["Ga", 0.5, 0.5, 0.222], ["Ga", 0.6667, 0.8333, 0.222], ["Ga", 0.5, 0.0, 0.222], ["Ga", 0.6667, 0.3333, 0.222], ["Ga", 0.8333, 0.6667, 0.222], ["Ga", 0.8333, 0.1667, 0.222], ["N", 0.1667, 0.6667, 0.2357], ["N", 0.3333, 1.0, 0.2357], ["N", 0.1667, 0.1667, 0.2357], ["N", 0.3333, 0.5, 0.2357], ["N", 0.5, 0.8333, 0.2357], ["N", 0.5, 0.3333, 0.2357], ["N", 0.6667, 0.6667, 0.2357], ["N", 0.8333, 1.0, 0.2357], ["N", 0.6667, 0.1667, 0.2357], ["N", 0.8333, 0.5, 0.2357], ["N", 0.0, 0.8333, 0.2357], ["N", 1.0, 0.3333, 0.2357], ["H", 0.3333, 1.0, 0.2575], ["H", 0.1667, 0.1667, 0.2575], ["H", 0.3333, 0.5, 0.2575], ["H", 0.5, 0.8333, 0.2575], ["H", 0.6667, 0.6667, 0.2575], ["H", 0.6667, 0.1667, 0.2575], ["H", 0.8333, 0.5, 0.2575], ["H", 0.0, 0.8333, 0.2575], ["H", 1.0, 0.3333, 0.2575], ["O", 0.7785, 0.5481, 0.764], ["O", 0.8268, 0.6735, 0.6404], ["Sc", 0.4845, 0.8648, 0.8259], ["O", 0.8009, 0.1174, 0.8055], ["O", 0.8109, 0.836, 0.6871], ["Sc", 0.3356, 0.6914, 0.7178], ["Sc", 0.4978, 0.3308, 0.6678], ["O", 0.0005, 0.3566, 0.9112], ["O", 0.1628, 0.9976, 0.6838], ["O", 0.4907, 0.6739, 0.6834], ["Sc", 0.6827, 0.5091, 0.9358], ["O", 0.4986, 0.1481, 0.6862], ["O", 0.0201, 0.6831, 0.8644], ["O", 0.5298, 0.3321, 0.9079], ["Sc", 0.7591, 0.4048, 0.7324], ["Sc", 0.6595, 0.2793, 0.8794], ["Sc", 0.5468, 0.5956, 0.8339], ["Sc", 0.7791, 0.4871, 0.8042], ["O", 0.8125, 0.1557, 0.9601], ["O", 0.9921, 0.1671, 0.684], ["O", 0.1609, 0.3352, 0.6404], ["O", 0.3286, 0.6671, 0.961], ["O", 0.635, 0.2897, 0.8047], ["O", 0.3491, 0.1661, 0.9613], ["O", 0.5007, 0.4986, 0.6401], ["O", 0.1904, 0.6506, 0.9097], ["Sc", 0.9971, 0.3408, 0.6699], ["O", 0.1061, 0.3763, 0.8], ["Sc", 0.0089, 0.4994, 0.8838], ["O", 0.6052, 0.2168, 0.7423], ["Zn", 0.8303, 0.5041, 0.6653], ["O", 0.3142, 0.7273, 0.803], ["Sc", 0.6615, 0.6576, 0.666], ["O", 0.0782, 0.7334, 0.775], ["Sc", 0.3237, 0.9958, 0.6645], ["O", 0.9927, 0.9985, 0.6402], ["Zn", 0.668, 0.818, 0.8883], ["O", 0.6727, 0.3384, 0.9586], ["O", 0.3315, 0.335, 0.6835], ["Sc", 0.6693, 0.1775, 0.6629], ["O", 0.826, 0.9807, 0.9048], ["Sc", 0.3672, 0.3601, 0.8976], ["O", 0.3528, 0.5248, 0.9116], ["Sc", 0.9429, 0.287, 0.8281], ["Sc", 0.1527, 0.6642, 0.6626], ["Sc", 0.1814, 0.0345, 0.9399], ["O", 0.1675, 0.5403, 0.8558], ["Zn", 0.9154, 0.7578, 0.7684], ["O", 0.3732, 0.8816, 0.7396], ["O", 0.6633, 0.4944, 0.6875], ["O", 0.5074, 0.7166, 0.7388], ["Sc", 0.6897, 0.1677, 0.7774], ["O", 0.7181, 0.5705, 0.8389], ["O", 0.6664, 0.8361, 0.6387], ["Sc", 0.4359, 0.1499, 0.817], ["Sc", 0.2801, 0.8593, 0.7775], ["O", 0.1607, 0.8328, 0.6393], ["O", 0.6583, 0.3294, 0.6398], ["O", 0.9233, 0.8972, 0.8039], ["O", 0.5, 0.0031, 0.6385], ["Sc", 0.2475, 0.3494, 0.8234], ["O", 0.1855, 0.3472, 0.9615], ["O", 0.9686, 0.5095, 0.8129], ["O", 0.8268, 0.6647, 0.9595], ["O", 0.319, 0.9989, 0.913], ["Sc", 0.163, 0.4771, 0.9387], ["Sc", 0.7802, 0.9362, 0.7864], ["Sc", 0.143, 0.6852, 0.8325], ["Sc", 0.1624, 0.1667, 0.6668], ["O", 0.6832, 0.0102, 0.7494], ["O", 0.6653, 0.1679, 0.9122], ["O", 0.5898, 0.7885, 0.8018], ["O", 0.8292, 0.1706, 0.6402], ["O", 0.1732, 0.8613, 0.9604], ["O", 0.4849, 0.0115, 0.7978], ["Sc", 0.4882, 0.6651, 0.9414], ["Sc", 0.8442, 0.3236, 0.9384], ["O", 0.0541, 0.1996, 0.8467], ["O", 0.5298, 0.5207, 0.9588], ["O", 0.1931, 0.1846, 0.9079], ["O", 0.3935, 0.4329, 0.8571], ["O", 0.0, 0.9866, 0.9589], ["Zn", 0.2802, 0.8072, 0.9373], ["Sc", 0.2797, 0.9655, 0.8713], ["O", 0.3348, 0.8248, 0.6833], ["O", 0.822, 0.3356, 0.689], ["O", 0.8178, 0.848, 0.7516], ["O", 0.5157, 0.8164, 0.9122], ["Sc", 0.695, 0.8591, 0.7238], ["O", 0.5079, 0.0024, 0.9585], ["Sc", 0.9911, 0.8295, 0.6683], ["O", 0.1798, 0.5197, 0.6866], ["Sc", 0.3296, 0.4963, 0.6636], ["O", 0.3287, 0.6643, 0.6376], ["O", 0.7219, 0.6826, 0.9055], ["O", 0.998, 0.6672, 0.6844], ["Sc", 0.496, 0.1596, 0.9364], ["O", 0.536, 0.7453, 0.8569], ["O", 0.9985, 0.4764, 0.9611], ["Sc", 0.5412, 0.0388, 0.7216], ["Sc", 0.8314, 0.6397, 0.8754], ["Zn", 0.8338, 0.8323, 0.9419], ["O", 0.6514, 0.991, 0.6878], ["O", 0.4671, 0.1388, 0.8584], ["Sc", 0.834, 0.0058, 0.6633], ["O", 0.087, 0.9764, 0.8681], ["O", 0.9973, 0.4925, 0.64], ["O", 0.2272, 0.9291, 0.8217], ["O", 0.8677, 0.3569, 0.7598], ["Sc", 0.4152, 0.6451, 0.7766], ["Sc", 0.6698, 0.9983, 0.9342], ["Sc", 0.0567, 0.4958, 0.7751], ["O", 0.8397, 0.3286, 0.8594], ["Sc", 0.0203, 0.1039, 0.8853], ["O", 0.6677, 0.8371, 0.9599], ["Sc", 0.3406, 0.6676, 0.8826], ["Sc", 0.4959, 0.8314, 0.6592], ["O", 0.236, 0.5871, 0.7522], ["Sc", 0.0965, 0.0092, 0.8255], ["O", 0.4171, 0.5022, 0.8017], ["O", 0.3376, 0.8255, 0.8582], ["O", 0.2733, 0.1891, 0.8129], ["O", 0.8109, 0.4808, 0.9011], ["O", 0.3328, 0.1646, 0.6403]]}, "definitions": "The barrier for holes is the channel's valence edge less the insulator's, and that for electrons is the insulator's conduction edge less the channel's. By our own rule, the glass's valence edge passes over one filled level for every 20 anions, which in oxides usually puts it 0.2 to 0.7 eV under the highest, and with nitrogen can put it further. Its conduction edge passes over up to as many empty levels that are spread over fewer than ten atoms.", "run_times": ["r²SCAN and HSE06 on the channel's crystal (4 atoms): 11 s on 16 vCPUs (Intel Xeon).", "melt, quench and vibrations of the glass with PET-MAD, 6 runs (108 atoms): 1,256 to 1,383 s each on 4 vCPUs (Intel Xeon).", "r²SCAN relaxation of the glass in the DFT code, 6 runs (108 atoms): 131 to 794 s each on 16 vCPUs (AMD EPYC, Intel Xeon).", "levels of the glass in the DFT code, once with HSE06 and twice with dielectric-dependent PBE0, 6 runs (108 atoms): 281 to 437 s each on 16 vCPUs (AMD EPYC, Intel Xeon).", "melt and quench of the insulator on the channel with PET-MAD, 10 runs (292 atoms): 630 to 2,681 s each on 16 vCPUs (AMD EPYC, Intel Xeon).", "r²SCAN relaxation of the stack in the DFT code, 10 runs (382 atoms): 422 to 757 s each on 16 vCPUs (AMD EPYC, Intel Xeon)."]}